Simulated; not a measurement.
{"formula": "NaEuFeH6", "space_group": "F-43m", "property": "orbital make-up of the electronic states", "method": {"name": "r²SCAN, with Löwdin's projections of the states", "program": "our DFT code", "known_error": "In our tests on 61 crystals, our DFT code and VASP agreed within 0.05 eV on a centre and 1 point on a share nine times in ten, but another choice of orbitals often changes a share by 10 to 60% of itself, and typically moves a centre by 0.1 eV, or by 0.3 for an early metal's d and 0.7 for a metal's p."}, "notes": ["Our DFT code projects the states on free atoms' orbitals, made orthogonal by Löwdin's method, and our own script averages over energy, so counts and shares are approximate.", "A shell's centre is the mean energy of the middle 80% of its filled states, over all its element's atoms, and its marks are the means around their 10% and 90% points. Its count includes its share of the bonds, so a formally empty shell has one too.", "Energies are from the valence-band top, and states are counted down to −12 eV, or −17 for Eu 5d. A shell may have gaps between its marks, so its centre is a mean and needn't be a level. Weight in a distant band can pull a mark far out, and the centre too.", "The shares of the highest filled and the lowest empty state are means over any states that are degenerate with them. Those within 0.3 eV can differ, since a flatter band nearby can outweigh that state.", "The rest of the states lies in shells that aren't named, such as most elements' outer s, or in no orbital, as between the atoms. Most metals' empty p shells aren't projected on, so their neighbours' counts and shares take in part of that weight.", "The d shell of Eu is wide enough to take in part of the neighbours' states, so its weight in the filled states can be too high.", "These states are calculated without spin–orbit coupling, which would split Eu 4f.", "The remaining notes are on the crystal's structure and ground state.", "r²SCAN can make the volume of a compound of divalent Eu 5% too small.", "r²SCAN puts europium's filled 4f states too high, so the real gap may be much wider than r²SCAN's.", "r²SCAN can choose the wrong magnetic order, or give one to a crystal that really has none.", "r²SCAN puts the magnetic metals Cr, Fe and Co too low in energy beside many of their compounds, so this crystal's energy above the hull may be too high."], "caution": "The crystal's structure or ground state is in some doubt; see the notes after the results.", "structure": {"cell": {"a": 7.096}, "sites": [["Na", "4a", 0, 0, 0], ["Eu", "4b", 0.5, 0.5, 0.5], ["Fe", "4c", 0.25, 0.25, 0.25], ["H", "24g", 0.0264, 0.25, 0.25]], "relaxed_in": "r²SCAN", "starting_structure": "a calculated one, made by putting other elements into a structure from the Materials Project or the Crystallography Open Database and relaxing it with the learned potential PET-OMat"}, "values": {"filled_shells": {"Eu 5d": {"electrons_per_atom": 1.6, "centre_eV": -3.78, "lower_mark_eV": -5.8, "upper_mark_eV": -1.8}, "Eu 4f": {"electrons_per_atom": 6.7, "centre_eV": -0.19, "lower_mark_eV": -0.5, "upper_mark_eV": 0.0}, "Fe 3d": {"electrons_per_atom": 6.9, "centre_eV": -1.93, "lower_mark_eV": -4.3, "upper_mark_eV": -0.6}, "H 1s": {"electrons_per_atom": 1.2, "centre_eV": -3.95, "lower_mark_eV": -6.3, "upper_mark_eV": -2.9}}, "shares_within_0.3_eV_of_the_valence_band_top_percent": {"Eu 4f": 90, "Fe 3d": 8, "H 1s": 1, "Eu 5d": 1, "the rest": 1}, "shares_within_0.3_eV_of_the_conduction_band_bottom_percent": {"Fe 3d": 62, "Eu 4f": 30, "Eu 5d": 5, "H 1s": 1, "the rest": 3}, "shares_of_the_highest_filled_state_percent": {"Eu 4f": 90, "Fe 3d": 8, "H 1s": 1}, "shares_of_the_lowest_empty_state_percent": {"Fe 3d": 71, "Eu 4f": 22, "Eu 5d": 2, "the rest": 5}}, "ground_state": {"method": "r²SCAN", "program": "our DFT code", "energy_above_hull_meV_per_atom": 3, "magnetic_order": "antiferromagnetic"}, "notes_on_the_results": {"notes": ["The remaining notes are on the crystal's structure and ground state.", "In its magnetic order, a distortion strains the crystal by up to 0.2% and shifts atoms by up to 0.04 Å, which is averaged out in the structure that is given."]}, "run_times": {"this_property": ["Our DFT code, r²SCAN single point with density of states (18 atoms, 7×7×7 k-mesh, 13×13×13 k-mesh for the density of states, spin-polarised): 59 s on 16 vCPUs (Intel Xeon)."]}}